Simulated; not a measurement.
{"material": "amorphous SiO₂/largely crystalline HfO₂ with an oxide layer of 75% Nb and 25% Ga", "family": "dipole layers between amorphous silica and largely crystalline hafnia", "design": {"dopant": "Ga", "codopant": "Nb", "share": 75}, "added_cations_1e14_per_cm2": {"Ga": 1.81, "Nb": 5.44}, "method": "Learned potentials made this structure. NEP89 quenched the two films, and PET-MAD relaxed them, and then, with every mass set to 25 u, melted the middle of the stack at 5000 K, held it at 3200 K for 4.5 ps, cooled it to 1400 K in 9 ps and then to 100 K, and relaxed it. r²SCAN at 500 eV (PAW, Γ point, dipole correction) then relaxed it for up to 12 steps, towards 0.12 eV/Å. Atoms tagged 0 stayed where the potentials put them, and those tagged 2 moved as one body. The undoped stacks' and crystalline oxides' values were calculated beforehand in the DFT code, with the same PAW files. A threshold shift is the vacuum step of a blank, which is the same stack with a layer of HfO₂, less this stack's.", "check_against_measurements": "This method missed its check: for six elements, differences between mean shifts were 0.32 V off, where 0.25 was allowed and predicting no change gives 0.44. That supports a large change's direction, and not its size. The other quantities are unchecked. No measured shift was compared for Ga. No measured shift was compared for Nb.", "limits": "There is no silicon channel, gate metal or fixed charge, and the layer was put at the interface by hand. The potentials have no explicit long-range electrostatics. PET-MAD's energies favour large dipoles more than r²SCAN's do, so it probably exaggerates differences between layers. The slab's free faces can set its gap. The melt's height is fixed by an assumed volume for each oxide, which the added thickness mostly repeats.", "note": "This is one small glass. Its step scatters from glass to glass by 0.6 to 1.2 V, depending on the layer, so only the mean of many is a prediction. A state's shares are as the DFT code divides it among the atoms, and another division would give other shares.", "zero_of_the_shifts": "The blank only adds HfO₂ to HfO₂, which should shift nothing, yet its vacuum step lies 0.26 ± 0.05 V from that of the stack with no layer, for an unknown cause. So the zero of these shifts is unsure by about that much, and those from the blank were mostly more negative than the measured ones. This layer's mean shift is negative from the blank and positive from the stack with no layer, so the calculation doesn't show which way it moves a threshold.", "threshold_shift_of_all_cells_V": {"mean": -0.053, "standard_error": 0.064, "cells": 125, "mean_from_the_stack_with_no_layer": 0.201}, "r2SCAN": {"vacuum_step_hafnia_less_silica_eV": -1.318, "slab_gap_eV": 3.455, "highest_filled_state_shares": {"O": 0.96, "Si": 0.01, "Hf": 0.02, "Nb": 0.01, "Ga": 0.0}, "lowest_empty_state_shares": {"O": 0.29, "Si": 0.01, "Hf": 0.01, "Nb": 0.68, "Ga": 0.0}, "threshold_shift_V": 0.302, "largest_force_left_eV_per_angstrom": 0.104, "dopants": {"Ga": {"effective_coordination_number": 4.34, "oxygen_bond_angstrom": 1.892, "share_of_its_oxygens_on_Si": 0.11, "share_of_its_oxygens_on_Hf": 0.56}, "Nb": {"effective_coordination_number": 4.96, "oxygen_bond_angstrom": 1.927, "share_of_its_oxygens_on_Si": 0.38, "share_of_its_oxygens_on_Hf": 0.29}}, "Si_O_Si_bridges": 42, "oxygens_on_one_Si": 12, "O_O_bonds": 0}, "structure_from_the_learned_potentials": {"cell_angstrom": [10.5, 10.5, 30.0], "elements": "O Si O O O Si Si Si Si O O Si O O O O Si O O O O O O Si O Si O O O O O Si O O O O Si O O Si O O Si O Si Si O O O Si Si Si Si O Si Si O Si O O O Si Si O O O O O O O O O O Hf O O O Hf Hf Hf O O O Hf O O O O Hf Hf Hf Hf O Hf Hf O O O O O Hf Hf O O O Hf Hf Hf O O O O O O O Hf O O O O O O O Hf O O Hf Hf Hf O O Hf O O O O Hf O O O O O O Hf Nb Ga Nb O Nb O O O O Nb O O Nb O O O O O O Ga O O O O Nb O", "tags": "10011101111111000001100011010111011110101011100001010001110100000111000122221112212121111111212211222121222122221112111221121212211122112211221211111111111111111111111111", "positions_angstrom": [[6.213, 0.747, 11.384], [4.524, 10.298, 6.129], [1.972, 4.996, 6.675], [3.212, 10.477, 10.051], [1.971, 3.1, 10.699], [3.194, 5.582, 17.437], [3.104, 3.962, 7.245], [3.989, 8.093, 12.76], [6.851, 10.05, 10.538], [1.103, 8.935, 10.157], [7.866, 6.859, 12.757], [2.058, 9.908, 11.037], [5.731, 2.903, 12.914], [7.64, 3.419, 10.984], [4.598, 0.019, 7.767], [3.506, 0.895, 5.466], [0.924, 6.164, 7.14], [7.426, 4.479, 6.522], [9.435, 8.549, 8.839], [3.344, 6.698, 13.257], [9.477, 9.048, 13.038], [1.912, 10.171, 7.07], [0.801, 6.593, 8.709], [9.848, 1.529, 6.473], [2.792, 8.944, 12.099], [8.783, 8.015, 12.01], [3.828, 8.836, 5.905], [8.374, 1.569, 12.978], [4.62, 3.964, 6.578], [4.479, 2.624, 10.612], [3.634, 5.001, 11.327], [0.109, 7.767, 9.655], [3.237, 8.404, 8.423], [8.61, 4.174, 13.367], [7.546, 8.779, 11.294], [4.597, 8.899, 14.01], [5.065, 1.772, 11.92], [7.57, 10.186, 7.722], [1.489, 2.582, 13.424], [2.565, 8.672, 6.949], [1.221, 0.672, 11.614], [9.697, 3.078, 6.88], [8.637, 3.018, 12.219], [8.273, 0.196, 9.963], [6.428, 6.565, 11.912], [2.15, 1.126, 6.349], [9.974, 0.565, 7.786], [9.91, 5.659, 6.756], [6.497, 2.114, 7.109], [3.38, 3.806, 10.261], [7.138, 0.727, 6.539], [1.131, 2.307, 11.847], [8.919, 4.444, 7.228], [8.658, 4.427, 8.846], [4.135, 9.626, 9.052], [7.321, 4.488, 9.793], [5.617, 9.369, 9.707], [4.066, 5.307, 12.865], [6.092, 4.233, 8.724], [1.478, 2.608, 16.786], [2.488, 2.455, 7.245], [8.942, 10.105, 8.604], [6.124, 3.7, 7.181], [1.508, 7.546, 6.466], [8.492, 1.073, 5.694], [6.917, 5.914, 10.5], [10.118, 2.824, 11.599], [9.833, 7.263, 11.016], [3.309, 4.565, 8.71], [6.03, 0.002, 5.593], [0.724, 1.404, 5.616], [5.698, 5.506, 12.877], [3.526, 2.741, 22.716], [5.276, 3.858, 22.998], [0.029, 5.268, 22.516], [5.27, 5.229, 24.466], [0.04, 9.182, 19.038], [7.01, 0.09, 20.396], [7.031, 5.351, 20.275], [7.029, 1.275, 24.107], [7.027, 0.018, 22.525], [3.333, 4.332, 18.557], [1.775, 10.479, 24.479], [6.738, 0.965, 16.64], [7.024, 7.992, 22.708], [5.294, 9.332, 20.852], [8.444, 1.922, 17.027], [10.489, 0.82, 14.887], [1.8, 8.124, 19.411], [3.527, 0.322, 20.418], [10.494, 5.421, 20.398], [5.287, 2.668, 18.992], [3.514, 5.269, 22.516], [8.871, 2.738, 18.706], [8.78, 3.857, 23.0], [8.773, 5.232, 24.467], [9.176, 7.313, 17.482], [6.356, 6.361, 18.411], [8.782, 10.479, 24.477], [5.277, 10.48, 24.48], [5.274, 9.11, 23.007], [3.502, 5.459, 20.438], [3.523, 0.017, 22.523], [3.65, 2.088, 15.276], [0.029, 2.742, 22.718], [3.52, 6.52, 24.101], [1.777, 3.859, 23.004], [1.729, 2.732, 18.962], [0.028, 0.02, 22.519], [0.022, 7.994, 22.711], [5.28, 2.422, 24.527], [1.769, 7.672, 24.531], [8.832, 4.189, 20.857], [3.422, 6.796, 18.604], [1.76, 1.394, 20.593], [3.528, 1.272, 24.107], [8.71, 6.605, 20.157], [8.775, 9.398, 20.882], [0.106, 1.574, 18.799], [1.779, 2.422, 24.534], [5.274, 7.67, 24.529], [4.413, 5.609, 16.423], [5.145, 4.107, 20.698], [7.021, 6.522, 24.096], [5.11, 10.122, 16.425], [7.019, 5.268, 22.512], [5.266, 8.055, 19.209], [8.774, 9.11, 23.003], [0.028, 1.271, 24.107], [1.767, 9.43, 20.927], [0.594, 6.578, 18.806], [10.462, 0.257, 20.381], [7.03, 2.743, 22.713], [8.77, 7.672, 24.528], [5.266, 1.388, 20.68], [1.756, 4.107, 20.689], [1.772, 9.11, 23.004], [3.522, 7.993, 22.717], [8.86, 4.697, 16.541], [1.759, 5.676, 16.736], [1.773, 5.23, 24.478], [8.778, 2.422, 24.534], [4.076, 0.902, 12.855], [0.022, 6.524, 24.101], [10.278, 5.916, 17.062], [8.849, 8.201, 19.159], [9.044, 0.15, 14.04], [6.51, 1.044, 18.654], [5.249, 3.182, 14.764], [5.253, 7.706, 11.778], [3.787, 4.233, 14.017], [7.083, 3.803, 18.984], [7.215, 6.774, 15.426], [1.745, 1.781, 15.189], [7.937, 10.209, 15.366], [2.436, 10.485, 15.236], [8.384, 5.469, 14.792], [3.478, 1.701, 18.82], [1.906, 6.711, 20.844], [5.963, 1.325, 14.758], [10.397, 4.215, 18.645], [8.635, 1.377, 20.273], [6.59, 4.372, 15.37], [6.206, 5.836, 16.651], [3.524, 9.259, 19.027], [7.095, 8.969, 18.984], [5.541, 2.638, 16.921], [5.224, 6.661, 20.627], [4.314, 0.095, 14.814], [10.036, 6.304, 15.106]]}, "structure_after_r2SCAN": {"cell_angstrom": [10.5, 10.5, 30.0], "elements": "O Si O O O Si Si Si Si O O Si O O O O Si O O O O O O Si O Si O O O O O Si O O O O Si O O Si O O Si O Si Si O O O Si Si Si Si O Si Si O Si O O O Si Si O O O O O O O O O O Hf O O O Hf Hf Hf O O O Hf O O O O Hf Hf Hf Hf O Hf Hf O O O O O Hf Hf O O O Hf Hf Hf O O O O O O O Hf O O O O O O O Hf O O Hf Hf Hf O O Hf O O O O Hf O O O O O O Hf Nb Ga Nb O Nb O O O O Nb O O Nb O O O O O O Ga O O O O Nb O", "tags": "10011101111111000001100011010111011110101011100001010001110100000111000122221112212121111111212211222121222122221112111221121212211122112211221211111111111111111111111111", "positions_angstrom": [[6.146, 0.715, 11.31], [4.524, 10.298, 6.129], [1.972, 4.996, 6.675], [3.201, 10.474, 10.036], [1.895, 3.07, 10.598], [3.006, 5.594, 17.137], [3.104, 3.962, 7.245], [3.943, 8.034, 12.675], [6.833, 10.028, 10.501], [1.081, 8.926, 10.121], [7.809, 6.809, 12.676], [2.036, 9.892, 10.998], [5.643, 2.844, 12.821], [7.539, 3.326, 10.895], [4.598, 0.019, 7.767], [3.506, 0.895, 5.466], [0.924, 6.164, 7.14], [7.426, 4.479, 6.522], [9.435, 8.549, 8.839], [3.297, 6.655, 13.197], [9.465, 8.975, 12.992], [1.912, 10.171, 7.07], [0.801, 6.593, 8.709], [9.848, 1.529, 6.473], [2.743, 8.892, 12.039], [8.75, 7.967, 11.958], [3.828, 8.836, 5.905], [8.282, 1.471, 12.873], [4.62, 3.964, 6.578], [4.408, 2.58, 10.524], [3.559, 4.962, 11.27], [0.096, 7.753, 9.644], [3.237, 8.404, 8.423], [8.534, 4.081, 13.218], [7.509, 8.762, 11.284], [4.58, 8.848, 13.898], [4.982, 1.726, 11.83], [7.57, 10.186, 7.722], [1.347, 2.598, 13.29], [2.565, 8.672, 6.949], [1.168, 0.638, 11.552], [9.697, 3.078, 6.88], [8.551, 2.907, 12.102], [8.268, 0.179, 9.966], [6.368, 6.529, 11.829], [2.15, 1.126, 6.349], [9.974, 0.565, 7.786], [9.91, 5.659, 6.756], [6.497, 2.114, 7.109], [3.321, 3.77, 10.211], [7.138, 0.727, 6.539], [1.033, 2.271, 11.717], [8.919, 4.444, 7.228], [8.658, 4.427, 8.846], [4.135, 9.626, 9.052], [7.314, 4.463, 9.767], [5.616, 9.322, 9.67], [4.004, 5.261, 12.795], [6.092, 4.233, 8.724], [1.311, 2.643, 16.547], [2.488, 2.455, 7.245], [8.942, 10.105, 8.604], [6.124, 3.7, 7.181], [1.508, 7.546, 6.466], [8.492, 1.073, 5.694], [6.931, 5.895, 10.451], [10.01, 2.721, 11.432], [9.806, 7.218, 10.978], [3.309, 4.565, 8.71], [6.03, 0.002, 5.593], [0.724, 1.404, 5.616], [5.641, 5.459, 12.78], [3.3, 2.741, 22.386], [5.05, 3.858, 22.667], [-0.196, 5.268, 22.185], [5.044, 5.229, 24.136], [-0.18, 9.194, 18.703], [6.812, 0.083, 20.103], [6.806, 5.379, 19.956], [6.803, 1.275, 23.776], [6.801, 0.018, 22.194], [3.108, 4.361, 18.268], [1.549, 10.479, 24.148], [6.609, 0.849, 16.448], [6.798, 7.992, 22.377], [5.089, 9.337, 20.51], [8.24, 1.927, 16.778], [10.357, 0.759, 14.805], [1.59, 8.15, 19.065], [3.31, 0.333, 20.104], [10.279, 5.445, 20.078], [5.083, 2.671, 18.745], [3.289, 5.269, 22.185], [8.662, 2.765, 18.458], [8.554, 3.857, 22.67], [8.547, 5.231, 24.137], [8.971, 7.292, 17.173], [6.164, 6.387, 18.128], [8.556, 10.479, 24.146], [5.051, 10.48, 24.15], [5.048, 9.11, 22.677], [3.289, 5.503, 20.128], [3.297, 0.017, 22.193], [3.496, 2.006, 15.119], [-0.197, 2.742, 22.388], [3.294, 6.52, 23.77], [1.551, 3.859, 22.673], [1.518, 2.756, 18.706], [-0.198, 0.019, 22.189], [-0.203, 7.993, 22.38], [5.054, 2.422, 24.196], [1.543, 7.672, 24.2], [8.615, 4.192, 20.52], [3.224, 6.826, 18.269], [1.545, 1.403, 20.305], [3.302, 1.272, 23.776], [8.503, 6.623, 19.84], [8.558, 9.381, 20.551], [-0.109, 1.603, 18.52], [1.553, 2.421, 24.204], [5.048, 7.669, 24.198], [4.251, 5.585, 16.157], [4.93, 4.13, 20.388], [6.796, 6.522, 23.766], [4.934, 10.048, 16.306], [6.793, 5.268, 22.181], [5.053, 8.094, 18.86], [8.549, 9.11, 22.673], [-0.197, 1.27, 23.777], [1.541, 9.439, 20.593], [0.413, 6.582, 18.486], [10.255, 0.259, 20.062], [6.805, 2.743, 22.383], [8.544, 7.672, 24.197], [5.042, 1.401, 20.416], [1.542, 4.127, 20.393], [1.546, 9.11, 22.674], [3.296, 7.992, 22.386], [8.74, 4.675, 16.271], [1.584, 5.679, 16.413], [1.547, 5.23, 24.147], [8.552, 2.422, 24.203], [3.958, 0.853, 12.724], [-0.204, 6.524, 23.77], [10.122, 5.922, 16.758], [8.636, 8.206, 18.812], [8.94, 0.061, 13.95], [6.318, 1.074, 18.425], [5.118, 3.098, 14.67], [5.188, 7.646, 11.67], [3.686, 4.165, 13.904], [6.86, 3.837, 18.662], [7.042, 6.741, 15.198], [1.598, 1.741, 15.005], [7.806, 10.079, 15.244], [2.28, 10.419, 15.036], [8.224, 5.447, 14.553], [3.272, 1.732, 18.544], [1.701, 6.749, 20.518], [5.828, 1.217, 14.6], [10.208, 4.228, 18.36], [8.433, 1.377, 20.001], [6.46, 4.323, 15.2], [6.038, 5.793, 16.396], [3.308, 9.286, 18.703], [6.898, 9.002, 18.623], [5.368, 2.575, 16.679], [5.0, 6.697, 20.297], [4.162, 0.027, 14.677], [9.869, 6.314, 14.822]]}, "run_times": ["melt and quench of 2 cells with the learned potential PET-MAD, 64 runs (170 atoms): 2,083 to 6,668 s each on 4 vCPUs (AMD EPYC, Intel Xeon).", "r²SCAN relaxation, 128 runs (170 atoms): 102 to 1,479 s each on 16 vCPUs (AMD EPYC, Intel Xeon).", "HSE06 single point, 4 runs (170 atoms): 487 to 857 s each on 16 vCPUs (AMD EPYC, Intel Xeon)."]}